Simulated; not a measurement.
{"formula": "MnBPO4(OH)2", "space_group": "P3_221", "property": "orbital make-up of the electronic states", "method": {"name": "r²SCAN+U (U = 1.7 eV on Mn), with Löwdin's projections of the states", "program": "our DFT code", "known_error": "In our tests on eleven compounds of Cr to Ni, VASP's U, which acts on other orbitals than our DFT code's, gave the d states 1 to 9 points more of the valence edge, in one made the lowest empty state another band's, and moved the d states' centre up by up to 0.4 eV and the anion's p down by up to 0.6 in the five where those were compared, while another choice of orbitals often changes a share by 10 to 60% of itself."}, "notes": ["Our DFT code projects the states on free atoms' orbitals, made orthogonal by Löwdin's method, and our own script averages over energy, so counts and shares are approximate.", "A shell's centre is the mean energy of the middle 80% of its filled states, over all its element's atoms, and its marks are the means around their 10% and 90% points. Its count includes its share of the bonds, so a formally empty shell has one too.", "What a shell has below the lowest energy that is counted, as in the 2s bands of N, O and F, is left out, so its count can be short.", "Energies are from the valence-band top, and states are counted down to −12 eV. A shell may have gaps between its marks, so its centre is a mean and needn't be a level. Weight in a distant band can pull a mark far out, and the centre too.", "The U lowers the filled states of the shell that it acts on and raises the empty ones, so these figures depend on its size.", "The shares of the highest filled and the lowest empty state are means over any states that are degenerate with them. Those within 0.3 eV can differ, since a flatter band nearby can outweigh that state.", "The remaining notes are on the crystal's structure and ground state.", "In our tests on oxides of divalent Mn or Ni, the gap in r²SCAN with a U was mostly too narrow, by up to 1.8 eV.", "r²SCAN+U can choose the wrong magnetic order, or give one to a crystal that really has none."], "caution": "Some of these results are doubtful; see the notes after them.", "structure": {"cell": {"a": 7.559, "c": 12.936}, "sites": [["Mn", "3a", 0.1229, 0, "2/3"], ["Mn", "3b", 0.2558, 0, "1/6"], ["H", "6c", 0.024, 0.6262, 0.733], ["H", "6c", 0.2851, 0.5995, 0.9291], ["B", "6c", 0.2404, 0.5483, 0.4621], ["P", "6c", 0.0881, 0.3334, 0.0986], ["O", "6c", 0.0137, 0.2248, 0.6657], ["O", "6c", 0.0453, 0.457, 0.5173], ["O", "6c", 0.0772, 0.8658, 0.5101], ["O", "6c", 0.1544, 0.7508, 0.7249], ["O", "6c", 0.2087, 0.5853, 0.8659], ["O", "6c", 0.2453, 0.7146, 0.3975]], "relaxed_in": "r²SCAN+U (U = 1.7 eV on Mn)", "starting_structure": "a calculated one from the Materials Project"}, "values": {"filled_shells": {"Mn 3d": {"electrons_per_atom": 5.2, "centre_eV": -1.83, "lower_mark_eV": -4.6, "upper_mark_eV": -0.2}, "H 1s": {"electrons_per_atom": 0.3, "centre_eV": -7.57, "lower_mark_eV": -9.1, "upper_mark_eV": -4.5}, "B 2p": {"electrons_per_atom": 1.1, "centre_eV": -7.26, "lower_mark_eV": -9.4, "upper_mark_eV": -4.2}, "P 3p": {"electrons_per_atom": 1.1, "centre_eV": -6.43, "lower_mark_eV": -9.1, "upper_mark_eV": -3.4}, "O 2p": {"electrons_per_atom": 5.0, "centre_eV": -4.26, "lower_mark_eV": -8.4, "upper_mark_eV": -1.7}}, "shares_within_0.3_eV_of_the_valence_band_top_percent": {"Mn 3d": 59, "O 2p": 36, "P 3p": 1, "the rest": 4}, "shares_within_0.3_eV_of_the_conduction_band_bottom_percent": {"H 1s": 15, "Mn 3d": 12, "O 2p": 4, "B 2p": 1, "P 3p": 1, "the rest": 69}, "shares_of_the_highest_filled_state_percent": {"Mn 3d": 57, "O 2p": 38, "P 3p": 1, "the rest": 4}, "shares_of_the_lowest_empty_state_percent": {"H 1s": 16, "Mn 3d": 8, "O 2p": 3, "the rest": 74}}, "ground_state": {"method": "r²SCAN+U", "program": "our DFT code", "energy_above_hull_meV_per_atom": 0, "magnetic_order": "ferrimagnetic"}, "notes_on_the_results": {"notes": ["The rest of the states lies in shells that aren't named, such as most elements' outer s, or in no orbital, as between the atoms. At the conduction-band bottom it is so large that the named shells are a poor description. Most metals' empty p shells aren't projected on, so their neighbours' counts and shares take in part of that weight.", "The remaining notes are on the crystal's structure and ground state.", "Its opposed Mn moments are equal, as in an antiferromagnet, and it counts as ferrimagnetic only because no symmetry relates their sites."]}, "run_times": {"this_property": ["Our DFT code, r²SCAN+U single point with density of states (66 atoms, 48 k-points, 405-point k-mesh for the density of states, spin-polarised): 6.2 min on 16 vCPUs (AMD EPYC)."]}}